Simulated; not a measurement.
{"formula": "Ba2BiIrO6", "space_group": "Fm-3m", "property": "lattice thermal conductivity", "of": {"temperature_K": 300}, "method": {"name": "harmonic phonons by finite displacements in r²SCAN", "program": "Our DFT code for the forces and phonopy 4.13 for the interpolation, with our own scripts for the force constants and sums", "known_error": "In our tests of r²SCAN, 11 of 136 crystals with a measured structure had an imaginary mode, and in 7 crystals whose lowest mode was at 20i to 73i cm⁻¹, VASP's lay within 9 cm⁻¹ of it."}, "notes": ["The electrons are smeared by 0.15 eV, which weakens any anomaly that comes from the Fermi surface.", "The k-points can move a metal's low modes far: in our tests a denser mesh raised one by half in one metal, and made a large imaginary one real in another.", "The spectrum is that of this magnetic state, and weak moments that the real metal lacks could hide an instability.", "The vibrations are calculated without spin–orbit coupling, which can shift them with such heavy atoms.", "The remaining notes are on the crystal's structure and ground state.", "Without a U, r²SCAN can turn an insulating oxide or halide with moments into a metal.", "The magnetic orders were compared without spin–orbit coupling, which is strong on Ir, and can change which is lowest.", "r²SCAN can give a metal moments that are too large, or that the real one lacks, and can choose the wrong order."], "caution": "Some of these results are doubtful; see the notes after them.", "values": {"conductivity_W_per_m_K": null}, "structure": {"cell": {"a": 8.498}, "sites": [["Ba", "8c", 0.25, 0.25, 0.25], ["Bi", "4a", 0, 0, 0], ["Ir", "4b", 0.5, 0.5, 0.5], ["O", "24e", 0.2683, 0, 0]], "relaxed_in": "r²SCAN", "starting_structure": "a calculated one from the Materials Project"}, "ground_state": {"method": "r²SCAN", "program": "our DFT code", "energy_above_hull_meV_per_atom": 26, "magnetic_order": "ferromagnetic"}, "notes_on_the_results": {"notes": ["No conductivity was calculated, since the Boltzmann equation needs every phonon to be real.", "The imaginary modes weren't calculated again with more k-points, although too few can make one where the bands are steep.", "There are imaginary modes at 3 of the 3 wavevectors that were calculated. The lowest calculated mode is 525i cm⁻¹ at X. It has 100% of its kinetic energy on O, and moves the atoms mostly across the wavevector. O moves furthest. So in r²SCAN the crystal would distort at 0 K, but that functional can invent such a mode in a magnetic metal. In our test it gave a stable ferromagnet (hcp Co) a mode of about 250i cm⁻¹ in two codes, where PBEsol has a real one at 266 cm⁻¹.", "The remaining notes are on the crystal's structure and ground state.", "Another structure of this formula, one from the Materials Project in space group P-1, lies 5 meV per atom below the crystal.", "The Ir ions lie on a symmetry axis and, by a rough count from the net moment, may have their d level partly filled. Uniform strains that split it led to no clearly lower state, but no run started from a Jahn–Teller distortion that alternates from ion to ion. So r²SCAN could have missed a gap that needs such a distortion, or an order of the orbitals or charges.", "Spin–orbit coupling takes the ground state's density of states at the Fermi level from 0.41 to 0.18 per eV per atom."]}, "run_times": {"this_property": ["Our DFT code, r²SCAN single point (10 atoms, 8×8×8 k-mesh, spin-polarised): 27 s on 4 vCPUs (AMD EPYC).", "Our DFT code, r²SCAN single point, 12 runs (spin-polarised): from 49 s (10 atoms, 8×8×8 k-mesh) to 2.6 min (20 atoms, 256 k-points) on 16 vCPUs (AMD EPYC), summing to 23 min.", "phonopy, phonon spectrum and thermal properties from given force constants (10 atoms): 2 s on 4 vCPUs (AMD EPYC).", "phonopy, phonon density of states from given force constants (10 atoms): 2 s on 4 vCPUs (AMD EPYC).", "Together these used 6.1 vCPU-hours."]}}